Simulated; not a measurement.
{"formula": "Ba3In2MoO9", "space_group": "Immm", "property": "electric field gradients and quadrupole couplings", "method": {"name": "r²SCAN", "program": "dft", "known_error": "In our tests on 74 crystals, 83 quadrupole couplings of various elements lay typically 10% from the measured ones, and within 25% four times in five, though small ones can be far off."}, "notes": ["The gradients are for atoms at rest. Vzz is the tensor's principal value of largest size. A coupling is the size of eQVzz/h, for the isotope's tabulated quadrupole moment Q (Stone, IAEA, INDC(NDS)-0833, 2021). A site's number counts its element's sites in the structure's order.", "Spin–orbit coupling is left out, which can move the gradients at and beside In. In our tests it moved some heavy elements' by next to nothing, and Bi's in Bi₂Se₃ by over half.", "The remaining notes are on the crystal's structure and ground state.", "The gap in r²SCAN is typically 20 to 30% too narrow, by our tests."], "caution": "Some of these results are doubtful; see the notes after them.", "values": {"sites": {"Ba1": {"Vzz_1e21_V_per_m2": -3.42, "asymmetry": 0.81, "isotope": "137Ba", "quadrupole_coupling_size_MHz": 19.5, "highest_NQR_line_MHz": 10.8}, "Ba2": {"Vzz_1e21_V_per_m2": -3.84, "asymmetry": 0.11, "isotope": "137Ba", "quadrupole_coupling_size_MHz": 21.9, "highest_NQR_line_MHz": 11.0}, "In1": {"Vzz_1e21_V_per_m2": -2.77, "asymmetry": 0.87, "Vzz_axis": "along c", "isotope": "115In", "quadrupole_coupling_size_MHz": 51.7, "highest_NQR_line_MHz": 8.07}, "In2": {"Vzz_1e21_V_per_m2": -23.8, "asymmetry": 0.02, "Vzz_axis": "along b (towards a neighbouring O)", "isotope": "115In", "quadrupole_coupling_size_MHz": 444, "highest_NQR_line_MHz": 73.9}, "In3": {"Vzz_1e21_V_per_m2": 11.6, "asymmetry": 0.18, "Vzz_axis": "along b (towards a neighbouring O)", "isotope": "115In", "quadrupole_coupling_size_MHz": 216, "highest_NQR_line_MHz": 35.8}, "Mo": {"Vzz_1e21_V_per_m2": 1.23, "asymmetry": 0.67, "isotope": "95Mo", "quadrupole_coupling_size_MHz": 0.653, "highest_NQR_line_MHz": 0.183}, "O1": {"Vzz_1e21_V_per_m2": 8.49, "asymmetry": 0.03, "isotope": "17O", "quadrupole_coupling_size_MHz": 5.25, "highest_NQR_line_MHz": 1.58}, "O2": {"Vzz_1e21_V_per_m2": 3.38, "asymmetry": 0.03, "isotope": "17O", "quadrupole_coupling_size_MHz": 2.09, "highest_NQR_line_MHz": 0.627}, "O3": {"Vzz_1e21_V_per_m2": 7.39, "asymmetry": 0.11, "isotope": "17O", "quadrupole_coupling_size_MHz": 4.57, "highest_NQR_line_MHz": 1.37}, "O4": {"Vzz_1e21_V_per_m2": 4.49, "asymmetry": 0.32, "isotope": "17O", "quadrupole_coupling_size_MHz": 2.78, "highest_NQR_line_MHz": 0.819}, "O5": {"Vzz_1e21_V_per_m2": 2.94, "asymmetry": 0.33, "isotope": "17O", "quadrupole_coupling_size_MHz": 1.82, "highest_NQR_line_MHz": 0.535}}}, "structure": {"cell": {"a": 5.889, "b": 8.325, "c": 17.669}, "sites": [["Ba", "4g", 0, 0.2345, 0], ["Ba", "8l", 0, 0.2583, 0.3375], ["In", "2b", 0, 0.5, 0.5], ["In", "2c", 0.5, 0.5, 0], ["In", "4i", 0, 0, 0.1702], ["Mo", "4j", 0.5, 0, 0.3335], ["O", "4h", 0, 0.2424, 0.5], ["O", "8l", 0, 0.2696, 0.1715], ["O", "8m", 0.2495, 0, 0.0872], ["O", "8m", 0.2631, 0, 0.2564], ["O", "8m", 0.2718, 0, 0.4096]], "relaxed_in": "r²SCAN", "starting_structure": "a guess, made by putting other elements into another crystal's structure, and relaxing or resizing it with learned potentials"}, "ground_state": {"method": "r²SCAN", "program": "dft", "energy_above_hull_meV_per_atom": 0, "magnetic_order": "none"}, "notes_on_the_results": {"notes": ["By Löwdin's projections, In1's p orbital along the axis of Vzz holds 0.43 electrons, and the two across it 0.42 each on average; In2's p orbital along the axis of Vzz holds 0.43 electrons, and the two across it 0.41 each on average; In3's p orbital along the axis of Vzz holds 0.41 electrons, and the two across it 0.43 each on average. These counts move charge from anions to cations, so they compare only between sites with like neighbours, and to about 0.03 electron. In our tests an imbalance of under 0.2 electron followed the gradient poorly.", "Where the asymmetry is near 1, Vzz's sign and axis say little.", "The remaining notes are on the crystal's structure and ground state.", "Learned potentials relaxed some other structures of this formula and put them higher, and DFT didn't calculate them, so one may still be lower."]}, "run_times": {"this_property": ["r²SCAN single point with electric field gradients (30 atoms, 120 k-points): 12 s on 16 vCPUs (AMD EPYC).", "r²SCAN single point (30 atoms, 120 k-points): 22 s on 16 vCPUs (AMD EPYC).", "Together these used 9.1 vCPU-minutes."]}}